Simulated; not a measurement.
{"formula": "Sr3Ga4Al2", "space_group": "C2/m", "property": "Bader charges", "method": {"name": "r²SCAN, with Bader's analysis of the density", "program": "our DFT code", "known_error": "In our tests on over 100 crystals, our DFT code's and VASP's mean charges of an element differed by 0.01 e in the median, and by about 0.3 e at most, in perchlorates, where our DFT code's match a calculation with all the electrons."}, "notes": ["Sites are numbered by element in the order of the structure's list, and are given only where an element's atoms differ by 0.05 e or more.", "A Bader charge is not an oxidation state: in a salt it's usually smaller, and in an alloy it also counts how the atoms share the space.", "Our own script averages the atoms' charges, and gives any maximum of the density on a bond between two like atoms of a non-metal or metalloid to those atoms.", "Electrons between the atoms, as in an electride, count as an atom's unless the density has a maximum there."], "caution": "The crystal's structure or ground state is in some doubt; see the notes after the results.", "values": {"mean_charges_e": {"Sr": 1.32, "Ga": -1.26, "Al": 0.53}, "charges_of_unlike_sites_e": {"Sr1": 1.36, "Sr2": 1.3, "Ga1": -1.37, "Ga2": -1.14}, "mean_basin_volumes_Å3": {"Sr": 20.3, "Ga": 31.3, "Al": 19.1}}, "structure": {"cell": {"a": 11.472, "b": 4.528, "c": 8.971, "beta": 105.56}, "sites": [["Sr", "2a", 0, 0, 0], ["Sr", "4i", 0.3736, 0, 0.3124], ["Ga", "4i", 0.1031, 0, 0.4308], ["Ga", "4i", 0.2746, 0, 0.9409], ["Al", "4i", 0.3277, 0, 0.6711]], "relaxed_in": "r²SCAN", "starting_structure": "a calculated one from the Alexandria database"}, "ground_state": {"method": "r²SCAN", "program": "our DFT code", "energy_above_hull_meV_per_atom": 39, "magnetic_order": "none"}, "notes_on_the_results": {"notes": ["The remaining notes are on the crystal's structure and ground state.", "Another structure of this formula, one from Alexandria in space group P-6m2, lies 26 meV per atom below the crystal."]}, "run_times": {"this_property": ["Our DFT code, r²SCAN single point with Bader charges (9 atoms, 480 k-points): 16 s on 16 vCPUs (Intel Xeon)."]}}